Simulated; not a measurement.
{"formula": "Sr3In4", "space_group": "Immm", "property": "relaxed structure and formation energy", "method": {"name": "r²SCAN", "program": "dft", "known_error": "On alloys and other crystals with few anions or none in our tests, it missed measured formation enthalpies by 0.05 eV per atom and volumes by 1.5% on average. Its competing phases and elements may have used any of our builds. Put on one zero, their energies agreed within 0.13 meV per atom in nine of ten, but about one magnetic run in fifty ended in another state."}, "notes": ["A learned potential took the relaxation's first steps, and DFT finished it. No distortion of lower symmetry was looked for, except any that an order of spins or orbitals brings, so the crystal may be unstable against one.", "The hull is built from a list of measured and predicted phases of these elements, in the same method. Most of those were relaxed by a learned potential and then loosely by DFT, which in a few left the potential's cell as it was.", "The states at the Fermi level are averaged over about 0.1 eV.", "A label such as Sr1 counts that element's sites, in the structure's order.", "The formation energy is relative to fcc Sr (ferromagnetic in r²SCAN, unlike the real metal; the moments lower that metal by about 8 meV per Sr atom) and tetragonal In.", "Our list of phases has no other structure of this formula, so none was compared."], "structure": {"cell": {"a": 4.398, "b": 4.931, "c": 21.609}, "sites": [["Sr", "2a", 0, 0, 0], ["Sr", "4j", 0.5, 0, 0.3107], ["In", "4i", 0, 0, 0.4339], ["In", "4j", 0.5, 0, 0.142]], "relaxed_in": "r²SCAN", "before_relaxation": {"source": "a guess, made by putting other elements into a known structure and scaling its cell", "space_group": "Immm", "cell": {"a": 4.466, "b": 4.953, "c": 22.014}, "sites": [["Sr", "2a", 0, 0, 0], ["Sr", "4j", 0.5, 0, 0.3124], ["In", "4i", 0, 0, 0.4354], ["In", "4j", 0.5, 0, 0.1374]]}}, "values": {"formation_energy_eV_per_atom": -0.556, "energy_above_hull_meV_per_atom": 33, "cohesive_energy_eV_per_atom": 2.7, "band_gap_eV": 0.0, "states_at_fermi_level_per_eV_per_atom": 0.42, "unenhanced_sommerfeld_coefficient_mJ_per_K2_per_mol_of_atoms": 0.99, "density_g_per_cm3": 5.12, "volume_Å3_per_atom": 33.47, "magnetic_order": "none", "dimensions_of_bonding": 3, "is_polar": false, "nearest_neighbours_Å": {"In–In": 2.86, "Sr–In": 3.45}, "neighbours": {"Sr1": "12 In (8 at 3.60 and 4 at 3.78 Å)", "Sr2": "7 In (2 at 3.45, 4 at 3.46 and 1 at 3.65 Å) and 4 Sr at 4.22 Å", "In1": "3 In (1 at 2.86 and 2 at 2.96 Å) and 6 Sr (2 at 3.45 and 4 at 3.60 Å)", "In2": "2 In at 2.96 Å (113° apart) and 7 Sr (4 at 3.46, 1 at 3.65 and 2 at 3.78 Å)"}, "lowest_mixture_of_other_formulas": [{"formula": "SrIn", "space_group": "Fdd2", "share_of_atoms": 0.571, "formation_energy_eV_per_atom": -0.564, "structure_is_from": "the Materials Project"}, {"formula": "SrIn2", "space_group": "P6_3/mmc", "share_of_atoms": 0.429, "formation_energy_eV_per_atom": -0.621, "structure_is_from": "the Materials Project"}], "energy_above_that_mixture_meV_per_atom": 33}, "notes_on_the_results": {"notes": ["No moments survive from a start with parallel spins."]}, "run_times": {"relaxation_and_ground_state": ["The learned potential PET-MAD, first guess at the structure, which DFT may not use (7 atoms): 13 s on 4 vCPUs (AMD EPYC).", "r²SCAN single point, 4 runs (7 atoms): from 7 s (128 k-points, light settings) to 21 s (48 k-points, spin-polarised) on 4 vCPUs (AMD EPYC), summing to 61 s.", "r²SCAN relaxation (7 atoms, 160 k-points, 6 steps): 11 s on 16 vCPUs (AMD EPYC).", "r²SCAN single point with band energies (7 atoms, 200 k-points, bands at 204 k-points): 8 s on 16 vCPUs (AMD EPYC).", "Together these used 10 vCPU-minutes."]}}